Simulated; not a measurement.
{"formula": "CeBi2NpO8", "space_group": "P-1", "property": "effective masses", "method": {"name": "r²SCAN without spin–orbit coupling or phonons, as the bare bands' conductivity masses, averaged over each edge's carriers at 300 K", "program": "The DFT code and BoltzTraP2 26.3.1", "known_error": "We have no test on magnets or on bands as narrow as its electrons', whose masses depend strongly on the functional, and whose real carriers often hop as small polarons."}, "notes": ["A carrier's mass is the harmonic mean over directions.", "The distance to the next band is the least at one k-point, among the states within 0.1 eV of the edge.", "A density-of-states mass is that of one band with both spins which would hold as many carriers.", "The moments are held in their order, which a real crystal may have lost at 300 K. Another order, even of nearly the same energy, can halve or double a heavy mass.", "Values are capped at 50 mₑ. A heavier mass is only rough, and the interpolation's noise can make it far too light.", "In reality an actinide's 5f bands are much changed by spin–orbit coupling and by correlation, which are left out, so the figures for any edge that is made of them are only a rough guide.", "Coordinates of k are in the reciprocal axes of the conventional cell.", "The remaining notes are on the crystal's structure and ground state.", "A partly filled 5f shell has several states in r²SCAN, and a calculation can end in one that is up to 0.1 eV per atom above the lowest, with another gap and another ranking of the magnetic orders.", "The ground state's moments on neptunium are the spins alone, without the orbital moments that spin–orbit coupling brings. The real moments on neptunium, and their order, may be quite different, or they may vanish.", "r²SCAN puts the filled 5f levels of neptunium too high and the empty ones too low, so the real gap may be much wider than r²SCAN's, as it was by 1.5 to 2 eV in our tests of three dioxides.", "With spin–orbit coupling a gap in r²SCAN is usually too narrow, so it needn't be nearer the real one than the gap without.", "r²SCAN can choose the wrong magnetic order, or give one to a crystal that really has none."], "caution": "Some of these results are doubtful; see the notes after them.", "values": {"electron_mass_mₑ": 7.8, "electron_masses_by_direction_mₑ": {"at 3° from the normal to the bc plane": 3.8, "at 3° from b": 9.4, "normal to the ab plane": "over 50"}, "electron_density_of_states_mass_mₑ": 5.3, "effective_density_of_conduction_states_at_300_K_per_cm3": 3.1e+20, "conduction_bottom_at": "zone-boundary point k = (0.5, 0, 0)", "distance_to_the_next_conduction_band_of_its_spin_eV": 0.12, "distance_to_the_conduction_bottom_of_the_other_spin_eV": 0.25, "hole_mass_mₑ": 2.6, "hole_masses_by_direction_mₑ": {"at 7° from b": 1.5, "at 23° from the normal to the bc plane": 3.0, "at 5° from [101]": 7.0}, "hole_density_of_states_mass_mₑ": 3.0, "effective_density_of_valence_states_at_300_K_per_cm3": 1.3e+20, "valence_top_at": "near k = (0.06, −0.45, 0.06)", "distance_to_the_next_valence_band_of_its_spin_eV": 0.11, "distance_to_the_valence_top_of_the_other_spin_eV": 0.04}, "structure": {"cell": {"a": 3.875, "b": 5.659, "c": 7.721, "alpha": 86.75, "beta": 88.82, "gamma": 86.54}, "sites": [["Ce", "1a", 0, 0, 0], ["Bi", "2i", 0.4969, 0.5322, 0.2447], ["Np", "1b", 0, 0, 0.5], ["O", "2i", 0.0245, 0.2646, 0.7553], ["O", "2i", 0.0258, 0.1891, 0.2829], ["O", "2i", 0.457, 0.7851, 0.4726], ["O", "2i", 0.4916, 0.7607, 0.9965]], "relaxed_in": "r²SCAN", "starting_structure": "a calculated one from the Alexandria database"}, "ground_state": {"method": "r²SCAN", "program": "dft", "energy_above_hull_meV_per_atom": 75, "magnetic_order": "ferromagnetic", "kind_of_order_is_decided_in_this_method": false}, "notes_on_the_results": {"notes": ["Electrons, whose edge lies at the zone-boundary point k = (0.5, 0, 0): 3.81 mₑ at 3° from the normal to the bc plane, 9.45 at 3° from b and 56 normal to the ab plane, with a harmonic mean of 7.77. Their density-of-states mass, that of one band with both spins which would hold as many carriers as all their valleys do, is 5.31 mₑ. At the edge's own wavevector, the next band of its spin lies 0.26 eV higher. Among the states within 0.1 eV of the edge, that vertical distance falls to about 0.12 eV. The other spin's edge lies about 0.25 eV higher.", "HSE06 puts the conduction bottom at zone-boundary point k = (0.5, 0, 0.5), so the electrons' masses may differ from these.", "HSE06 puts the valence top at zone-boundary point k = (0, 0.5, 0), so the holes' masses may differ from these.", "The gap of these bands, 0.95 eV, is well under HSE06's, 1.96, so their edges may be other states than the real ones, or have other shapes.", "The conduction band may be cerium's 4f, which r²SCAN misplaces.", "The remaining notes are on the crystal's structure and ground state.", "The magnetic order is undecided, since the lowest states are too close to rank with confidence."]}, "run_times": {"this_property": ["r²SCAN single point with band energies, 6 runs (12 atoms, 240 k-points, spin-polarised): from 76 s to 2.0 min (both of those: bands at 320 k-points) on 16 vCPUs (Intel Xeon), summing to 9.2 min.", "BoltzTraP2, band interpolation and Boltzmann transport (12 atoms, 14 bands, 675 irreducible k-points): 18 s on 4 vCPUs (AMD EPYC).", "Together these used 2.5 vCPU-hours."]}}